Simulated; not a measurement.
{"film": "amorphous In–Ga oxide (In:Ga = 1:1)", "defect": "one H in an oxygen vacancy", "method": "Plane-wave PAW DFT in VASP 6.6.1, with the potentials In_d, Ga_d_GW, Zn, O and H, at 450 eV, in a periodic amorphous cell of about 72 metal atoms, made self-consistent at the one k-point (¼, ¼, ¼). Each run begins with a rough one in PBEsol, which in a charged cell gives a BRMIX warning, as it starts from neutral atoms. Every run is a single point at a structure that r²SCAN relaxed in our DFT code, in a cell that a learned potential had quenched. A defect's structure is a minimum from a search about one site. It needn't be the lowest there, nor its charge the stable one. The cell has one defect for about 100 O, and a uniform background cancels any charge. Its O are matched to the perfect film's by the least movement, which also names any vacant site, and a distance from the defect is from the nearest of that site and its H. r²SCAN and LAK are meta-GGAs, and HSE06 is a screened hybrid. A shift is a core electron's binding energy, as XPS sees it, less its element's mean in the perfect cell. An initial-state shift has no hole, and is that of the depth of r²SCAN's 1s level, for the metals too. A shift with the hole comes from the cost in total energy of taking an electron from one atom's O 1s, In 3d, Ga 2p or Zn 2p shell and out of the cell, while the valence electrons relax, without spin, and the atoms and the other core electrons are held. That cost less the 1s level's depth is set against its mean over eight O, or two atoms of that metal, drawn at random from the perfect cell, and the difference is added to the initial-state shift. A defect's cell is aligned with the perfect one on the levels of the half of the atoms that lie furthest from the defect. The atoms described are any hydroxyl's O, the nearest metal to any H on metal and, where electrons are trapped, the nearby metal or pair of metals whose spheres gain most s electrons in r²SCAN. Beside an H, those must also match the metals that hold the electrons in our DFT code. If that leaves no O or no metal, the most changed one is added, which is that within 4 Å whose 1s level the defect moves most, up or down. In, Ga and Zn count as bonded to O within 2.65, 2.35 and 2.5 Å, and to H within 2.45, 2.2 and 2.25, and H to O within 1.3.", "film's_making": "The film is modelled by 8 cubic, periodic and stoichiometric cells of 180 atoms, with no surface and no hydrogen of their own. A learned potential cooled each from a melt, at 10 K/ps from 1,900 to 700 K, at no pressure. r²SCAN relaxed the cells to zero pressure, though a cube keeps a shear stress of about 1 GPa, and aged them: it put a vacancy (neutral, and +2) or a proton at each O, or a hydride beside each metal atom, relaxed, undid that and relaxed again, and kept any form that was over 0.04 eV lower with no O–O or metal–metal bond. A wider search can still find lower ones. A sputtered or ALD film isn't made so, and its structure may differ.", "known_errors": "An initial-state shift can have the wrong sign beside a defect: in our first 450 or so defects, r²SCAN's hole added 0.4 to 1.0 eV at a hydroxyl, and took 0.3 to 1.0 eV from a metal with trapped electrons, 0.2 ± 0.1 from a hydride's metal and 0.1 ± 0.2 from an O beside a vacancy. Beside a charged defect that was alone, with no free carriers, the shifts would be roughly 0.2 eV higher for each positive charge and lower for each negative one, which can be 100% of them, and that isn't added. The few drawn atoms leave the zero of the shifts with a hole unsure by about 0.04 eV, or 8% of a shift of 0.5 eV. In five defects' cells, a cutoff of 600 eV or four k-points moved r²SCAN's shifts by at most 0.01 eV, or 2% of their mean size. Between gases, such shifts were within about 5% of those of PySCF with all electrons, though each metal had only two or three gases. No larger cell was tried, and no second code has repeated a film.", "lab_check": "Against hydroxyls' measured O 1s shifts in eight crystalline hydroxides and oxyhydroxides, r²SCAN's were 14% (0.16 eV) off on average, mostly too small, which passes our bar of 25%. LAK's and HSE06's were 12% off. In amorphous InGaZnO₄, ZnGa₂O₄ and ZnAl₂O₄, seven separations of O 1s from a metal's line, less the same in that metal's own oxide, were 92% (0.23 eV) off in r²SCAN, which misses that bar, though the sources themselves scatter by 0.1 to 0.3 eV. The shifts of metal–metal bonds in GaSe and InSe had the right sign and were 33% too small, but are too few for a test. No shift at a vacancy or a hydride was checked.", "series": "XPS shifts: single H atoms in oxygen vacancies in amorphous In–Ga oxide (In:Ga = 1:1)", "cell": {"name": "cell 8, site 135", "atoms_with_no_defect": "In36 Ga36 O108", "side_Å": 13.16, "film's_density_g/cm³": 6.02}, "charge": "−1", "hydrogen_is": "H on metal", "metals_about_the_vacant_site_in_the_perfect_film": "InGa2", "atoms_within_4_Å_of_the_defect_or_described_below,_by_their_numbers_in_this_cell,_xyz_in_Å": "the vacant site: -1.27 2.01 0.58; H 179: 0.00 0.00 0.00; Ga 63: -0.33 1.56 -0.15; O 145: 0.27 2.31 1.42; In 11: -2.89 1.77 -0.33; In 21: 0.23 -1.91 0.61; Ga 50: -0.96 2.27 2.79; O 127: 0.85 -1.63 -1.48; O 85: -0.33 -0.76 2.28; O 124: 1.13 1.99 -1.26; Ga 37: -0.74 -1.15 -2.23; O 81: -2.42 1.07 2.75; O 167: -2.08 0.09 -1.91; O 114: -1.68 -2.25 -0.60; In 19: 1.97 0.19 -2.11; O 143: -3.99 3.19 0.78; O 118: -1.70 3.96 2.98; O 120: -3.79 -0.08 0.31; O 149: 0.14 0.13 -3.37; O 156: 3.41 -0.06 -0.63; Ga 60: -2.09 -0.83 2.70; O 108: 2.17 -2.81 0.28; In 15: 2.01 3.50 1.11; O 166: -2.53 3.34 -2.60; Ga 40: -3.32 -1.33 -0.99; O 136: 2.76 -0.49 2.46; O 157: 0.29 1.88 4.08; O 99: -0.92 5.83 0.79; In 13: -3.78 4.06 2.68; In 25: 1.09 -0.12 3.74; Ga 59: -0.58 5.38 2.55", "about_this_form": ["A wider search in r²SCAN has since found a lower form at this site and charge.", "Its H is bonded as at charge +1, and metals nearby trap the two further electrons. Except in Ga-rich films with no In, such forms nearly always lie over their site's form at +1 in HSE06, even with the Fermi level at the conduction edge."], "atoms": [{"line": "O 1s of atom 127", "is": "the most changed O within 4 Å", "neighbours_(and_how_many_O_each_metal_has)": "Ga at 1.82 Å (5 O), In at 2.19 Å (5 O), In at 2.23 Å (6 O), In at 2.58 Å (7 O)", "from_the_defect_Å": 2.36, "in_the_perfect_film": "Ga at 1.87 Å (4 O), Ga at 1.90 Å (5 O), In at 2.16 Å (5 O), In at 2.47 Å (6 O)", "moved_from_there_Å": 1.46, "initial-state_shift_in_r²SCAN_eV": -0.54, "of_which_the_change_from_the_perfect_film_eV": -1.11, "shift_with_the_hole_eV": {"r²SCAN": -0.74, "LAK": -0.77, "HSE06": -0.75}}, {"line": "Ga 2p of atom 63", "is": "a metal with a share of the trapped electrons", "neighbours": "O at 1.85 and 1.88 Å; H at 1.60 Å; nearest metal In at 2.57 Å", "from_the_defect_Å": 1.27, "in_the_perfect_film": "O at 1.83, 1.84, 1.86 and 1.87 Å; nearest metal Ga at 2.88 Å", "moved_from_there_Å": 0.72, "s_electrons_gained_in_r²SCAN": 0.12, "initial-state_shift_in_r²SCAN_eV": -0.12, "of_which_the_change_from_the_perfect_film_eV": -0.04, "shift_with_the_hole_eV": {"r²SCAN": -0.71, "LAK": -0.78, "HSE06": -0.74}}, {"line": "In 3d of atom 11", "is": "a metal with a share of the trapped electrons", "neighbours": "O at 2.11, 2.16, 2.19 and 2.44 Å; nearest metal Ga at 2.57 Å", "from_the_defect_Å": 1.87, "in_the_perfect_film": "O at 2.05, 2.09, 2.11, 2.15 and 2.16 Å; nearest metal Ga at 3.17 Å", "moved_from_there_Å": 0.19, "s_electrons_gained_in_r²SCAN": 0.14, "initial-state_shift_in_r²SCAN_eV": -0.1, "of_which_the_change_from_the_perfect_film_eV": 0.32, "shift_with_the_hole_eV": {"r²SCAN": -0.48, "LAK": -0.5, "HSE06": -0.51}}], "other_atoms_within_4_Å": {"columns": "the atom (and its neighbours), its distance from the defect in Å, its initial-state shift in r²SCAN, and the change in that from the perfect film, in eV", "rows": ["O 145 (InGa2) 1.79 -0.07 0.35", "In 21 (5 O and 1 H, was 5 O) 2.02 0.18 -0.09", "Ga 50 (4 O, was 5 O) 2.26 0.23 0.20", "O 85 (In2Ga) 2.43 -0.11 -0.24", "O 124 (In2Ga) 2.61 0.04 -0.03", "Ga 37 (5 O) 2.61 -0.45 -0.60", "O 81 (Ga3) 2.63 0.38 0.42", "O 167 (In2Ga2, was In2Ga) 2.83 -0.43 -0.23", "O 114 (InGa3) 2.87 0.33 -0.53", "In 19 (6 O) 2.90 -0.12 -0.10", "O 143 (In2Ga) 2.97 -0.44 0.04", "O 118 (InGa2) 3.12 0.47 0.32", "O 120 (In2Ga) 3.28 -0.18 -0.17", "O 149 (In3Ga) 3.38 -0.39 -0.13", "O 156 (In3) 3.47 -0.39 -0.10", "Ga 60 (4 O) 3.51 0.17 0.19", "O 108 (In3Ga) 3.56 -0.24 -0.22", "In 15 (5 O) 3.64 0.35 -0.05", "O 166 (InGa2) 3.66 0.23 -0.21", "Ga 40 (5 O, was 4 O) 3.71 -0.14 -0.36", "O 136 (In2Ga2) 3.72 -0.39 0.01", "O 157 (InGa2) 3.84 0.43 0.69", "O 99 (InGa2) 3.84 0.17 -0.13", "In 13 (5 O) 3.86 -0.11 0.09", "In 25 (6 O) 3.90 -0.11 0.07", "Ga 59 (4 O) 3.97 0.05 -0.19"]}, "initial-state_shifts_in_r²SCAN_of_the_cell's_107_O": {"mean_change_from_the_perfect_film_of_the_17_within_4_Å_eV": -0.08, "greatest_eV": {"here": 0.95, "at_the_same_sites_in_the_perfect_film": 0.91}, "number_over_+0.8_eV": {"here": 2, "at_the_same_sites_in_the_perfect_film": 3}}, "rough_addition_to_the_shifts_beside_the_defect_if_it_were_alone,_with_no_background_or_free_carriers,_as_a_point_charge_in_the_film's_calculated_static_permittivity_eV": -0.2, "mean_seconds_for_one_hole_on_16_vCPUs,_with_the_last_two_starting_from_r²SCAN's_orbitals": {"the start in PBEsol": 237, "r²SCAN": 405, "LAK": 529, "HSE06": 2655}, "run_times": ["r²SCAN ground state, with core levels and field gradients, in VASP, 2 runs (180 atoms): 702 to 786 s each on 16 vCPUs (AMD EPYC).", "single points with a core hole in r²SCAN, then LAK, then HSE06, in VASP, 3 runs (180 atoms): 2,745 to 4,528 s each on 16 vCPUs (AMD EPYC).", "LAK ground state, with core levels and field gradients, in VASP (180 atoms): 811 s on 16 vCPUs (Intel Xeon).", "HSE06 ground state, with core levels and field gradients, in VASP (180 atoms): 3,533 s on 16 vCPUs (AMD EPYC)."]}